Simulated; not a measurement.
{"formula": "Ca4BiAsO", "space_group": "I4mm", "property": "large polarons", "method": {"name": "r²SCAN, by Fröhlich's model and Feynman's solution of it, from the band masses, the Born charges and the vibrations at Γ", "program": "dft", "known_error": "In our tests on six simple semiconductors and halides, the electrons' coupling lay within 20% of the value that follows from measurements in five (listed by Devreese, arXiv:cond-mat/0004497) and was half of it in CuCl (whose measured phonon we took from memory), and holes, edges of d or f bands and compounds of Pb, Bi or Po weren't tested."}, "notes": ["Spin–orbit coupling is left out. Where an edge is made of the levels of Bi or As, other than s levels, it can change that carrier's mass severalfold, and the other values change with the mass.", "Masses are in electron masses, at the polar phonons' energy from each band edge, and α is the Fröhlich coupling. The model leaves out short-range forces, which can trap a carrier whatever its α.", "Here k is in the reciprocal vectors of the cell that is given.", "The remaining notes are on the crystal's structure and ground state.", "Without spin–orbit coupling, the gap in r²SCAN of a compound of Pb, Bi or Po can be far wider than the real one, as it is in PbTe and Bi₂Te₃.", "With spin–orbit coupling a gap in r²SCAN is usually too narrow, so it needn't be nearer the real one than the gap without."], "caution": "Some of these results are doubtful; see the notes after them.", "structure": {"cell": {"a": 4.613, "c": 16.346}, "sites": [["Ca", "2a", 0, 0, 0], ["Ca", "2a", 0, 0, 0.348], ["Ca", "4b", 0, 0.5, 0.1556], ["Bi", "2a", 0, 0, 0.8023], ["As", "2a", 0, 0, 0.5283], ["O", "2a", 0, 0, 0.142]], "relaxed_in": "r²SCAN", "starting_structure": "a calculated one from the Open Quantum Materials Database"}, "values": {"electron_frohlich_coupling": 0.904, "electron_polaron_binding_meV": 28, "electron_polaron_mass_m_e": 0.33, "hole_frohlich_coupling": 1.11, "hole_polaron_binding_meV": 35, "hole_polaron_mass_m_e": 0.53, "mean_longitudinal_polar_phonon_meV": 31}, "ground_state": {"method": "r²SCAN", "program": "dft", "energy_above_hull_meV_per_atom": 2, "magnetic_order": "none"}, "notes_on_the_results": {"notes": ["ε∞ is 7.69 and ε₀ is 18.6, and 1/ε∞ − 1/ε₀, as a mean over directions, is 0.0758. The longitudinal polar modes that screen most lie between 16 and 50 meV. One mean stands for them only roughly.", "Electrons, at the zone-boundary point k = (0, 0, 1): the conductivity mass is 0.28, and α uses ⟨√m⟩² = 0.31. Summed over the polar modes, α is 0.90, and with a mean phonon of 31 meV the length √(ħ/2mω) is 19.9 Å. The polaron is bound by 28.1 meV, and its mass is 0.33. With the band's anisotropy, the coupling is taken to add to the polaron's mass as α = 1.06 would in a round band. By direction and band, the masses run from about 0.20 to 1.0 or more, so one mass stands for them only roughly.", "Holes, at Γ: the conductivity mass is 0.42, and α uses ⟨√m⟩² = 0.47, over 2 bands. Summed over the polar modes, α is 1.11, and with a mean phonon of 31 meV the length √(ħ/2mω) is 16.3 Å. The polaron is bound by 34.6 meV, and its mass is 0.53. With the band's anisotropy, the coupling is taken to add to the polaron's mass as α = 1.35 would in a round band. By direction and band, the masses run from about 0.13 to 1.7 or more, so one mass stands for them only roughly.", "With so narrow a calculated gap, ε∞ and a light band's mass can be far off, and the polarons' values with them."]}, "run_times": {"this_property": ["r²SCAN DFPT Γ-point phonons, permittivity and Born charges with their ground state (7 atoms, 100 k-points, 600-point k-mesh for the density and further k-points of its own for the field's response): 55 s on 16 vCPUs (AMD EPYC).", "r²SCAN single point with band energies, 2 runs (7 atoms, 75 k-points, bands at 49 k-points): 15 s each on 4 vCPUs (AMD EPYC).", "Together these used 17 vCPU-minutes."]}}